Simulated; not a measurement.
{"formula": "Ba6Zn6HfS14", "space_group": "I4/mcm", "property": "orbital make-up of the electronic states", "method": {"name": "r²SCAN, with Löwdin's projections of the states", "program": "our DFT code", "known_error": "In our tests on 61 crystals, our DFT code and VASP agreed within 0.05 eV on a centre and 1 point on a share nine times in ten, but another choice of orbitals often changes a share by 10 to 60% of itself, and typically moves a centre by 0.1 eV, or by 0.3 for an early metal's d and 0.7 for a metal's p."}, "notes": ["Our DFT code projects the states on free atoms' orbitals, made orthogonal by Löwdin's method, and our own script averages over energy, so counts and shares are approximate.", "A shell's centre is the mean energy of the middle 80% of its filled states, over all its element's atoms, and its marks are the means around their 10% and 90% points. Its count includes its share of the bonds, so a formally empty shell has one too.", "In our tests against measurement (in arXiv:1505.05245 and arXiv:2007.11150), r²SCAN put the d states of Zn and Cd 1.6 to 3.2 eV too high.", "Energies are from the valence-band top, and states are counted down to −17 eV. A shell may have gaps between its marks, so its centre is a mean and needn't be a level. Weight in a distant band can pull a mark far out, and the centre too.", "The shares of the highest filled and the lowest empty state are means over any states that are degenerate with them. Those within 0.3 eV can differ, since a flatter band nearby can outweigh that state.", "The rest of the states lies in shells that aren't named, such as most elements' outer s, or in no orbital, as between the atoms. Most metals' empty p shells aren't projected on, so their neighbours' counts and shares take in part of that weight.", "The empty d shell of Ba is projected on for the shares, and not for the counts.", "The d shell of Ba is wide enough to take in part of the neighbours' states, so its weight in the filled states can be too high.", "These states are calculated without spin–orbit coupling, which would split Ba 5p and Hf 5d.", "The remaining notes are on the crystal's structure and ground state.", "The gap in r²SCAN is typically 20 to 30% too narrow, by our tests.", "With spin–orbit coupling a gap in r²SCAN is usually too narrow, so it needn't be nearer the real one than the gap without."], "caution": "The crystal's structure or ground state is in some doubt; see the notes after the results.", "values": {"filled_shells": {"Ba 5p": {"electrons_per_atom": 6.0, "centre_eV": -12.25, "lower_mark_eV": -13.0, "upper_mark_eV": -11.4}, "Zn 3d": {"electrons_per_atom": 10.0, "centre_eV": -6.29, "lower_mark_eV": -6.7, "upper_mark_eV": -5.5}, "Hf 5d": {"electrons_per_atom": 2.7, "centre_eV": null, "lower_mark_eV": null, "upper_mark_eV": -1.5}, "S 3p": {"electrons_per_atom": 5.3, "centre_eV": -1.93, "lower_mark_eV": -4.7, "upper_mark_eV": -0.5}}, "shares_within_0.3_eV_of_the_valence_band_top_percent": {"S 3p": 92, "Ba 5d": 4, "Zn 3d": 1, "the rest": 3}, "shares_within_0.3_eV_of_the_conduction_band_bottom_percent": {"Hf 5d": 64, "Ba 5d": 17, "S 3p": 13, "the rest": 6}, "shares_of_the_highest_filled_state_percent": {"S 3p": 95, "Zn 3d": 3, "the rest": 2}, "shares_of_the_lowest_empty_state_percent": {"Hf 5d": 65, "Ba 5d": 19, "S 3p": 12, "the rest": 4}}, "structure": {"cell": {"a": 16.4, "c": 9.85}, "sites": [["Ba", "8h", 0.2295, 0.7295, 0], ["Ba", "16j", 0.1975, 0, 0.25], ["Zn", "8h", 0.3827, 0.8827, 0], ["Zn", "16l", 0.0889, 0.5889, 0.1499], ["Hf", "4c", 0, 0, 0], ["S", "4a", 0, 0, 0.25], ["S", "4b", 0, 0.5, 0.25], ["S", "16k", 0.0155, 0.6721, 0], ["S", "16k", 0.1112, 0.1117, 0], ["S", "16l", 0.1678, 0.6678, 0.2916]], "relaxed_in": "r²SCAN", "starting_structure": "a guess, made by putting other elements into another crystal's structure, and relaxing or resizing it with learned potentials"}, "ground_state": {"method": "r²SCAN", "program": "our DFT code", "energy_above_hull_meV_per_atom": 3, "magnetic_order": "none"}, "notes_on_the_results": {"notes": ["Part of Hf 5d lies far down, among the s bands, which pull its lower mark down to −11.4 eV, and can pull its centre too, which comes out at −3.46 eV, so neither is given as a value.", "The highest energy at which Ba 5p holds most of the states is −12.02 eV, with no empty range between that and the next filled states.", "The remaining notes are on the crystal's structure and ground state.", "The ground state's band edges weren't searched for again with spin–orbit coupling, so its gap with that may be too wide."]}, "run_times": {"this_property": ["Our DFT code, r²SCAN single point with density of states, 2 runs (54 atoms, 3×3×3 k-mesh, 7×7×7 k-mesh for the density of states): 6.3 to 8.0 min each on 16 vCPUs (Intel Xeon).", "Of these, the runs added for the analysis of the shells (methods run: r²SCAN) used 1.7 vCPU-hours.", "Of these, the runs added for the analysis of the band edges (methods run: r²SCAN) used 2.1 vCPU-hours.", "A calculation may also rest on runs that weren't added for it."]}}